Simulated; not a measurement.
{"formula": "SrSeO4", "space_group": "P2_1/c", "property": "the band gap in LAK, TASK, mTASK or HLE17, semilocal stand-ins for a hybrid", "method": {"name": "a meta-GGA made for gaps, starting from the crystal as relaxed in r²SCAN", "program": "VASP 6.6.1", "settings": {"functional": "TASK"}, "run_in": "TASK", "in_general": "Each meta-GGA is self-consistent on the ground state's structure and magnetic order, without spin–orbit coupling. Against measured gaps, our mean signed errors for s–p semiconductors and for insulators over 4.5 eV were: TASK +0.1 and −0.5 eV, mTASK +0.4 and +0.5, LAK −0.2 and −2.4, HLE17 −0.3 and −1.7, and r²SCAN −0.6 and −2.5. All were low for oxides with empty d shells, and TASK averaged −0.7 in oxides and fluorides. VASP gives the levels, and our own scripts find the band edges. Any check in GPAW calls Libxc through a wrapper of our own for LAK and HLE17, and makes some of its PAW files afresh."}, "structure": {"cell": {"a": 6.871, "b": 7.355, "c": 8.665, "beta": 127.03}, "sites": [["Sr", "4e", 0.1787, 0.1567, 0.2795], ["Se", "4e", 0.3085, 0.665, 0.1935], ["O", "4e", 0.1165, 0.6621, 0.6148], ["O", "4e", 0.1913, 0.5047, 0.2469], ["O", "4e", 0.3287, 0.6099, 0.0194], ["O", "4e", 0.4108, 0.2152, 0.1241]], "relaxed_in": "r²SCAN", "starting_structure": "a measured one from the Crystallography Open Database"}, "values": {"band_gap_in_TASK_in_eV": 5.76, "excess_of_the_least_direct_gap_over_the_band_gap_in_TASK_in_eV": 0.01}, "notes_on_the_results": {"notes": ["Band gap in TASK, by VASP, on the structure that r²SCAN gave: 5.76 eV, indirect, from the zone-boundary point k = (0.5, 0, 0) to Γ. The least direct gap is 5.77 eV, at Γ. Here k is in the reciprocal axes of the conventional cell.", "Band gap in r²SCAN itself, by our DFT code in the ground state: 4.67 eV, indirect, from the zone-boundary point k = (0.5, 0, 0) to Γ."]}, "run_times": {"this_calculation": ["VASP, TASK ground state and band-edge search (24 atoms, 36 k-points): 9.2 min on 16 vCPUs (AMD EPYC)."]}}